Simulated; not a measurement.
{"property": "adsorption energy", "adsorbate": "MeOH", "adsorbate_name": "methanol", "adsorbate_formula": "CH4O", "surface": "bare α-Al₂O₃(1-102)", "series": ["Adsorption of water and the alcohols, ROH, on bare α-Al₂O₃(1-102), changing the group R", "Adsorption of MeOH on bare Al₂O₃, changing its form and face", "Adsorption of MeOH on α-Al₂O₃(1-102), changing how the surface is ended"], "definition": "The energy of the slab with one adsorbate, less those of the relaxed clean slab and the free adsorbate, so that a negative one means binding. It has no zero-point, thermal or spin–orbit term.", "method": "Plane-wave PAW DFT, with a dipole correction and Gaussian smearing of 0.01 eV, extrapolated to none. r²SCAN+rVV10 relaxed the slabs at a cutoff of 570 eV with the Γ point. rev-vdW-DF2, RPBE-D3, HSE06-D3 and ωB97M-V are self-consistent single points on those structures, at 510 eV (570 for ωB97M-V). D3 is the dftd3 library's, with zero damping for RPBE and Becke–Johnson damping for HSE06. The free adsorbate is in a box, at Γ. The DFT code's cutoffs are the middle of a smooth edge, and its single points have its search for lower electronic states. The slab's runs have no spin, and that with the adsorbate was tested for a magnetic state.", "slab": "The slab was cut from the bulk crystal, with 3 layers of five planes, of which the lowest is held. Its back is bare and relaxed. Its cell has 90 O and 60 Al, and one adsorbate on one side, which is 0.82 per nm².", "search": "The learned potential PET-MAD with D3 proposed poses from 80 starts and 48 further moves. DFT took a few steps in 9 trials, and went on to relax 4. The search was for the whole molecule, and didn't look for its reactions, whose products may lie much lower. Starts were put in contact, so a barrier may lie between the gas and a structure here.", "known_errors": "Against 25 measured energies of small molecules on bare MgO, TiO₂ and ZnO, r²SCAN+rVV10 passed our check. It missed them by 0.12 eV on average (20% of their mean), always binding too strongly, and changes between like cases by 0.08 eV (23%). The other methods' errors in the energies were 9% in rev-vdW-DF2, 17% in RPBE-D3, 24% in HSE06-D3 and 19% in ωB97M-V. In 76 adsorptions of molecules on silicon and, less often, its oxide and nitride, mostly weak ones, the mean differences from our values corrected to CCSD(T) were 8% (0.05 eV) for r²SCAN+rVV10, 10% for rev-vdW-DF2, 12% for ωB97M-V, 15% for RPBE-D3 and 17% for HSE06-D3. In 70 random cases, two searches that were at least as thorough as this one differed by over 0.05 eV in five (by up to 1.2 eV, or about 50%), and in a sixth only one of them found a minimum with the molecule whole. So a lower structure is missed in a few per cent or more. In 25 cases, 1.3 to 2 times the area moved the energy by 0.02 eV on average (1%), and 0.19 at most. In 27 cases on nine crystalline faces, a slab half as thick again moved it by 0.01 eV on average (1%) and 0.08 at most, but on rutile TiO₂(110) the thickness moved it by up to 0.3 eV (12%).", "adsorption_energy_eV": {"r²SCAN+rVV10": -1.8, "rev-vdW-DF2": -1.67, "RPBE-D3": -1.56, "HSE06-D3": -1.73, "ωB97M-V": -1.76}, "agreement": "The 5 functionals agree on the sign. They span 0.24 eV, or 13% of r²SCAN+rVV10's value.", "log10_of_the_desorption_rate_per_s": {"about": "Only an estimate, which takes the binding energy for the barrier. Its prefactor of 1e15 per second is assumed, and could be off by two or three powers of ten. Each 0.1 eV of error in the energy is about another, and r²SCAN+rVV10 mostly binds too strongly, so the true rate is probably higher, and may lie outside the range. A reaction may come first.", "150 °C": {"r²SCAN+rVV10": -6, "range_over_the_functionals": [-6, -4]}, "300 °C": {"r²SCAN+rVV10": -1, "range_over_the_functionals": [-1, 1]}}, "in_r²SCAN+rVV10": {"geometry": {"about": "A bond here is a distance within 0.4 Å of the sum of two covalent radii, or 0.3 Å with H.", "binding": "Its O is bonded to 1 Al of the surface. It donates 1 hydrogen bond.", "bonds_to_the_surface": {"adsorbate O (which had bonds to 1 C and 1 H) to surface Al (which had bonds to 5 O)": {"ang": [1.91], "bond_index_ICOBI": [0.4]}}, "hydrogen_bonds_ang": [{"adsorbate O–H···O": 1.57}], "height_of_its_lowest_O_over_the_outermost_O_ang": 1.35, "its_most_changed_bonds_free_and_adsorbed_ang": {"O–H": [[0.96, 1.03]], "C–O": [[1.42, 1.441]], "C–H": [[1.095, 1.088], [1.095, 1.096], [1.088, 1.089]]}, "angles_free_and_adsorbed_deg": {"at its bonded O": [[108.1], [108.7]]}, "largest_move_in_the_slab_but_for_H_ang": {"Al": 0.2}, "shortest_distance_to_its_periodic_images_ang": 9.07}, "parts_of_the_energy_eV": {"straining_the_slab": 0.4, "straining_the_adsorbate": 0.13, "joining_the_two_in_those_shapes": -2.33}, "rVV10's_term_within_the_whole_eV": -0.21, "bader_charges_e": {"net_on_the_adsorbate's_atoms": -0.06, "at_its_closest_bonds_before_and_after": {"adsorbate O (which had bonds to 1 C and 1 H)": [-1.11, -1.29], "surface Al (which had bonds to 5 O)": [2.58, 2.6]}}, "dipole_of_the_free_adsorbate_debye": 1.6, "shift_of_the_vacuum_level_on_adsorption_eV": -0.38, "vibrations": {"about": "Harmonic and unscaled. The slab is fixed but for atoms bonded to the adsorbate (unless 6.5 or more times as heavy as their partner), so some modes are partly the slab's. The zero-point change is with all of it fixed. The adsorbed list has only modes with over 12% of their kinetic energy on the adsorbate. Modes against the surface are rough, and those under 100 cm⁻¹ aren't listed.", "free_per_cm": [3829, 3113, 3035, 2982, 1507, 1494, 1472, 1373, 1172, 1082, 1041, 301], "adsorbed_per_cm": [3137, 3095, 2995, 2564, 1558, 1509, 1482, 1464, 1193, 1178, 1124, 1021, 539, 408, 308, 294, 206, 150, 110], "change_of_zero_point_energy_on_adsorption_eV": 0.07}, "structure": {"about": "In Å, from the slab's nearest atom, with z along the outward normal.", "cell_ang": [[10.798, 0.0, 0.0], [0.674, 11.272, 0.0], [0.0, 0.0, 26.0]], "adsorbate": ["C -2.00 1.44 2.25", "O -2.19 0.37 1.30", "H -1.79 2.38 1.73", "H -2.92 1.55 2.81", "H -1.18 1.17 2.92", "H -1.28 0.10 0.91"], "nearest_atoms_of_the_slab": ["O 0.00 0.00 0.00", "Al -3.23 0.72 -0.27", "O -1.60 1.56 -1.03", "O -2.39 -0.97 -1.00", "O -2.18 4.09 -0.06", "Al 0.27 1.78 -0.51", "Al -0.95 -0.10 -1.78", "O -4.64 -0.43 -0.05", "O -4.14 2.25 -0.04", "Al 0.90 -1.50 -0.47", "O -0.44 -2.66 -0.05", "Al -2.17 -2.75 -0.47", "Al -3.91 4.01 -0.46", "O 0.04 3.58 -0.99", "Al -1.76 3.25 -1.76", "Al -0.84 5.27 -0.48", "O 0.62 1.11 -2.20", "O 0.19 -1.54 -2.19", "O 1.98 1.84 -0.07", "O -3.96 0.69 -2.16"]}}, "orbital_levels_from_the_vacuum_eV": {"about": "A thin slab's edges differ from a thick crystal's, and may be those of either face. An empty level within 1.2 eV of the vacuum is left out.", "r²SCAN+rVV10": {"clean_slab_over_the_whole_zone": {"highest_filled": -6.55, "lowest_empty": -1.76}, "free_adsorbate": {"highest_filled": -6.6}, "with_the_adsorbate_on_the_mesh": {"highest_filled": -6.17, "lowest_empty": -1.4, "shares_of_those_on_the_adsorbate": [0.0, 0.06]}}, "HSE06": {"clean_slab_over_the_whole_zone": {"highest_filled": -7.35, "lowest_empty": -1.57}, "free_adsorbate": {"highest_filled": -7.58}, "with_the_adsorbate_on_the_mesh": {"highest_filled": -6.96, "lowest_empty": -1.21, "shares_of_those_on_the_adsorbate": [0.0, 0.1]}}}, "runs_below": "They are those on the slab with its adsorbate, and any that ran out of memory. The references' had like inputs, and are left out with their warnings. The first steps were stopped after six on purpose, which the DFT code can call a failure.", "run_times": ["search for poses with the learned potential PET-MAD-S 1.6.0 and D3 (156 atoms): 1,552 s on 16 vCPUs (AMD EPYC).", "r²SCAN+rVV10 first steps from several poses in the DFT code, 3 runs (156 atoms): 61 to 715 s each on 8 vCPUs (AMD EPYC, Intel Xeon).", "r²SCAN+rVV10 relaxation, 3 runs (156 atoms): 139 to 275 s each on 8 vCPUs (Intel Xeon).", "r²SCAN+rVV10 forces at displaced structures, for vibrations, in the DFT code (156 atoms): 1,166 s on 8 vCPUs (AMD EPYC).", "r²SCAN+rVV10 single point, 2 runs (156 atoms): 192 to 358 s each on 8 vCPUs (Intel Xeon).", "rev-vdW-DF2 and RPBE single points (156 atoms): 45 s on 8 vCPUs (Intel Xeon).", "HSE06 single point (156 atoms): 926 s on 8 vCPUs (Intel Xeon).", "ωB97M-V single point (156 atoms): 1,211 s on 8 vCPUs (Intel Xeon)."]}